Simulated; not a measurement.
{"formula": "Pb5(AsO4)3Cl", "space_group": "P6_3/m", "property": "refractive index and optical absorption", "method": {"name": "r²SCAN with spin–orbit coupling, by independent particles, with the shift that would give HSE06's gap without the coupling, and without excitons, local fields or phonons", "program": "dft", "known_error": "In our tests it missed 15 measured gaps of compounds of Tl, Pb or Bi by 0.4 eV on average, mostly too low, and eight refractive indices were 4% too high."}, "notes": ["Each transition is smeared by 0.1 eV, which limits how well an onset is placed.", "In our tests on five halides of Tl or Pb, HSE06's gap with the coupling was 0.4 to 1.0 eV narrower than the measured one.", "The remaining notes are on the crystal's structure and ground state.", "The gap in r²SCAN is typically 20 to 30% too narrow, by our tests.", "With spin–orbit coupling a gap in r²SCAN is usually too narrow, so it needn't be nearer the real one than the gap without."], "caution": "The crystal's structure or ground state is in some doubt; see the notes after the results.", "values": {"refractive_index_at_long_wavelengths": 2.11, "electronic_permittivity": 4.43, "refractive_index_at_589_nm": 2.18, "refractive_index_at_589_nm_by_polarisation": {"across c": 2.17, "along c": 2.19}, "birefringence_at_long_wavelengths": 0.017, "birefringence_at_589_nm": 0.02, "abbe_number": 22, "onset_of_direct_absorption_at_1_per_μm_eV": 4.29, "onset_above_band_gap_eV": 0.31, "onset_of_direct_absorption_at_10_per_μm_eV": 4.57, "direct_absorption_at_589_nm_per_μm": 0, "efficiency_of_an_ideal_solar_cell_0.5_μm_thick_by_direct_absorption_percent": 0.0}, "measured": ["Measured: refractive index 2.12 (mimetite, at 589 nm, anisotropic crystal).", "Measured: refractive index 2.124 (mimetite, at 691 nm, in the basal plane).", "Measured: refractive index 2.128 (apatite, at 589 nm, along c).", "Measured: refractive index 2.1 (mimetite, at 589 nm, mineral).", "Measured: refractive index 2.147 (apatite, at 589 nm, in the basal plane).", "Measured: refractive index 2.13 (mimetite, at 589 nm, along c).", "Measured: refractive index 2.135 (mimetite, single crystal, at 589 nm).", "Measured: refractive index 2.118 (mimetite, single crystal, at 589 nm, along c, 298 K).", "Measured: size of the birefringence 0.01 (mimetite, at 589 nm).", "Measured: size of the birefringence 0.015 (mimetite, single crystal, at 589 nm)."], "structure": {"cell": {"a": 10.334, "c": 7.372}, "sites": [["Pb", "4f", "1/3", "2/3", 0.0062], ["Pb", "6h", 0.2561, 0.0159, 0.25], ["As", "6h", 0.4102, 0.382, 0.25], ["O", "6h", 0.1585, 0.662, 0.25], ["O", "6h", 0.5185, 0.1198, 0.25], ["O", "12i", 0.092, 0.3594, 0.5673], ["Cl", "2b", 0, 0, 0]], "relaxed_in": "r²SCAN", "starting_structure": "a measured one from the Crystallography Open Database"}, "ground_state": {"method": "r²SCAN", "program": "dft", "energy_above_hull_meV_per_atom": 0, "magnetic_order": "none"}, "notes_on_the_results": {"notes": ["Every transition is moved up by 0.72 eV, which without the coupling would make the least direct gap 4.52 eV, as in HSE06. The coupling narrows r²SCAN's least direct gap by 0.34 eV, to 3.46 eV, which the shift makes 4.18 eV. It narrows r²SCAN's band gap by 0.33 eV, and the same change turns the 4.31 eV in HSE06 into 3.98 eV.", "Some polarisation reaches 1 per μm at 4.27 eV, and at 4.38 eV all of them do, a spread of 0.11 eV. By axis, it is first reached at 4.27 eV across c and 4.38 eV along c.", "Up to 11 eV, the mean ε₂, smoothed by 0.1 eV, has a peak of 5.6 at 6.5 eV.", "Without the coupling, by the same functional and shift, absorption would reach 1 per μm at 4.63 eV, which is 0.32 eV above its band gap of 4.31 eV; the spread between polarisations would be 0.16 eV; the index at 589 nm would be 2.13; the Abbe number would be 26.1; a film's efficiency would be 0.0%.", "The remaining notes are on the crystal's structure and ground state.", "The ground state's band edges weren't searched for again with spin–orbit coupling, so its gap with that may be too wide."]}, "run_times": {"this_property": ["r²SCAN single point (42 atoms, 3×3×3 k-mesh): 23 s on 4 vCPUs (AMD EPYC).", "r²SCAN single point (42 atoms, 80 k-points): 14 s on 16 vCPUs (AMD EPYC).", "HSE06 single point with band energies (42 atoms, 12 k-points, bands at 6 k-points): 45 s on 32 vCPUs (AMD EPYC).", "r²SCAN+SOC single point with band energies (42 atoms, 3×3×3 k-mesh, with a search for the band edges over many further k-points): 38 s on 16 vCPUs (AMD EPYC).", "r²SCAN+SOC single point with independent-particle optics (42 atoms, 36 k-points, 972-point k-mesh for the optics, 666 bands): 22 min on 16 vCPUs (AMD EPYC).", "r²SCAN single point with independent-particle optics, 2 runs (42 atoms, 36 k-points, 333 bands): 54 s (k·p interpolation between the k-points) and 3.3 min (972-point k-mesh for the optics) on 16 vCPUs (AMD EPYC).", "Together these used 7.6 vCPU-hours."]}}